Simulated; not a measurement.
{"formula": "Li5Cu(PO4)2", "space_group": "Pm", "property": "electric field gradients and quadrupole couplings", "method": {"name": "r²SCAN", "program": "dft", "known_error": "In our tests on 74 crystals, 83 quadrupole couplings of various elements lay typically 10% from the measured ones, and within 25% four times in five, though small ones can be far off."}, "notes": ["The gradients are for atoms at rest. Vzz is the tensor's principal value of largest size. A coupling is the size of eQVzz/h, for the isotope's tabulated quadrupole moment Q (Stone, IAEA, INDC(NDS)-0833, 2021). A site's number counts its element's sites in the structure's order.", "The remaining notes are on the crystal's structure and ground state.", "r²SCAN binds monovalent Cu in oxides too weakly against divalent Cu and the metal, by about 0.1 eV for each Cu atom in our test against measurement. So it makes Cu₂O unstable against CuO and Cu, though the real one is stable.", "r²SCAN puts Cu's and Ag's filled d levels too high, so such a compound's gap is typically 0.8 to 1.5 eV too narrow, and can close."], "caution": "Some of these results are doubtful; see the notes after them.", "structure": {"cell": {"a": 4.913, "b": 6.146, "c": 5.217, "beta": 90.25}, "sites": [["Li", "1a", 0, 0, 0], ["Li", "2c", -0.0008, 0.2538, 0.4857], ["Li", "2c", 0.4965, 0.2503, 0.8344], ["Cu", "1b", 0.4977, 0.5, 0.3507], ["P", "1a", 0.4921, 0, 0.3327], ["P", "1b", 0.9918, 0.5, 0.9783], ["O", "1a", 0.1784, 0, 0.3397], ["O", "1a", 0.594, 0, 0.0538], ["O", "1b", 0.0785, 0.5, 0.2643], ["O", "1b", 0.6784, 0.5, 0.9617], ["O", "2c", 0.1012, 0.2925, 0.8457], ["O", "2c", 0.6034, 0.2016, 0.4781]], "relaxed_in": "r²SCAN", "starting_structure": "a calculated one from the Materials Project"}, "values": {"sites": {"Li1": {"Vzz_1e21_V_per_m2": 0.096, "asymmetry": 0.79, "isotope": "7Li", "quadrupole_coupling_size_MHz": 0.092, "highest_NQR_line_MHz": 0.051}, "Li2": {"Vzz_1e21_V_per_m2": -0.053, "asymmetry": 0.35, "isotope": "7Li", "quadrupole_coupling_size_MHz": 0.052, "highest_NQR_line_MHz": 0.026}, "Li3": {"Vzz_1e21_V_per_m2": -0.024, "asymmetry": 0.91, "isotope": "7Li", "quadrupole_coupling_size_MHz": 0.023, "highest_NQR_line_MHz": 0.013}, "Cu": {"Vzz_1e21_V_per_m2": 4.76, "asymmetry": 0.74, "Vzz_axis": "towards a neighbouring O", "isotope": "63Cu", "quadrupole_coupling_size_MHz": 25.3, "highest_NQR_line_MHz": 13.8}, "P1": {"Vzz_1e21_V_per_m2": 0.77, "asymmetry": 0.82}, "P2": {"Vzz_1e21_V_per_m2": 0.28, "asymmetry": 0.14}, "O1": {"Vzz_1e21_V_per_m2": 8.75, "asymmetry": 0.02, "isotope": "17O", "quadrupole_coupling_size_MHz": 5.42, "highest_NQR_line_MHz": 1.62}, "O2": {"Vzz_1e21_V_per_m2": 8.63, "asymmetry": 0.08, "isotope": "17O", "quadrupole_coupling_size_MHz": 5.34, "highest_NQR_line_MHz": 1.6}, "O3": {"Vzz_1e21_V_per_m2": 8.63, "asymmetry": 0.37, "isotope": "17O", "quadrupole_coupling_size_MHz": 5.34, "highest_NQR_line_MHz": 1.56}, "O4": {"Vzz_1e21_V_per_m2": 8.42, "asymmetry": 0.32, "isotope": "17O", "quadrupole_coupling_size_MHz": 5.21, "highest_NQR_line_MHz": 1.53}, "O5": {"Vzz_1e21_V_per_m2": 8.74, "asymmetry": 0.04, "isotope": "17O", "quadrupole_coupling_size_MHz": 5.41, "highest_NQR_line_MHz": 1.62}, "O6": {"Vzz_1e21_V_per_m2": 8.45, "asymmetry": 0.35, "isotope": "17O", "quadrupole_coupling_size_MHz": 5.23, "highest_NQR_line_MHz": 1.53}}}, "ground_state": {"method": "r²SCAN", "program": "dft", "energy_above_hull_meV_per_atom": 29, "magnetic_order": "none"}, "notes_on_the_results": {"notes": ["By Löwdin's projections, Cu's d orbitals hold 9.88 electrons, and dxy + dx²−y² − (dxz + dyz)/2 − dz² is −0.01, with z along the axis of Vzz. These counts move charge from anions to cations, so they compare only between sites with like neighbours, and to about 0.03 electron. A positive imbalance makes Vzz more positive, but uneven p orbitals, which aren't counted, often outweigh it.", "Where the asymmetry is near 1, Vzz's sign and axis say little."]}, "run_times": {"this_property": ["r²SCAN single point with electric field gradients (16 atoms, 240 k-points): 21 s on 16 vCPUs (Intel Xeon).", "r²SCAN single point (16 atoms, 240 k-points): 17 s on 16 vCPUs (Intel Xeon).", "Together these used 10 vCPU-minutes."]}}